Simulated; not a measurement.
{"formula": "LiPu2N3", "space_group": "Immm", "property": "orbital make-up of the electronic states", "method": {"name": "r²SCAN, with Löwdin's projections of the states", "program": "our DFT code", "known_error": "In our tests on 61 crystals, our DFT code and VASP agreed within 0.05 eV on a centre and 1 point on a share nine times in ten, but another choice of orbitals often changes a share by 10 to 60% of itself, and typically moves a centre by 0.1 eV, or by 0.3 for an early metal's d and 0.7 for a metal's p."}, "notes": ["Our DFT code projects the states on free atoms' orbitals, made orthogonal by Löwdin's method, and our own script averages over energy, so counts and shares are approximate.", "A shell's centre is the mean energy of the middle 80% of its filled states, over all its element's atoms, and its marks are the means around their 10% and 90% points. Its count includes its share of the bonds, so a formally empty shell has one too.", "What a shell has below the lowest energy that is counted, as in the 2s bands of N, O and F, is left out, so its count can be short.", "Energies are from the valence-band top, and states are counted down to −12 eV. A shell may have gaps between its marks, so its centre is a mean and needn't be a level. Weight in a distant band can pull a mark far out, and the centre too.", "In reality the 5f states of Pu are much changed by spin–orbit coupling and by correlation, which are left out, so their figures are only a rough guide.", "The shares of the highest filled and the lowest empty state are means over any states that are degenerate with them. Those within 0.3 eV can differ, since a flatter band nearby can outweigh that state.", "The rest of the states lies in shells that aren't named, such as most elements' outer s, or in no orbital, as between the atoms. Most metals' empty p shells aren't projected on, so their neighbours' counts and shares take in part of that weight.", "The d shell of Pu is wide enough to take in part of the neighbours' states, so its weight in the filled states can be too high.", "The remaining notes are on the crystal's structure and ground state.", "A partly filled 5f shell has several states in r²SCAN, and a calculation can end in one that is up to 0.1 eV per atom above the lowest, with another gap and another ranking of the magnetic orders.", "r²SCAN puts the filled 5f levels of plutonium too high and the empty ones too low, so the real gap may be much wider than r²SCAN's. Spin–orbit coupling, which is left out, splits the 5f bands of plutonium, and may change the band gap markedly.", "r²SCAN can choose the wrong magnetic order, or give one to a crystal that really has none."], "caution": "The crystal's structure or ground state is in some doubt; see the notes after the results.", "structure": {"cell": {"a": 3.548, "b": 4.441, "c": 10.828}, "sites": [["Li", "2a", 0, 0, 0], ["Pu", "4i", 0, 0, 0.3441], ["N", "2d", 0.5, 0, 0.5], ["N", "4j", 0.5, 0, 0.2044]], "relaxed_in": "r²SCAN", "starting_structure": "a calculated one from the Alexandria database"}, "values": {"filled_shells": {"Pu 6d": {"electrons_per_atom": 1.7, "centre_eV": -3.08, "lower_mark_eV": -4.3, "upper_mark_eV": -1.2}, "Pu 5f": {"electrons_per_atom": 4.9, "centre_eV": -1.22, "lower_mark_eV": -2.9, "upper_mark_eV": -0.3}, "N 2p": {"electrons_per_atom": 3.8, "centre_eV": -2.69, "lower_mark_eV": -4.0, "upper_mark_eV": -1.3}}, "shares_within_0.3_eV_of_the_valence_band_top_percent": {"Pu 5f": 78, "N 2p": 15, "Pu 6d": 5, "the rest": 2}, "shares_within_0.3_eV_of_the_conduction_band_bottom_percent": {"Pu 5f": 86, "Pu 6d": 10, "N 2p": 2, "the rest": 2}, "shares_of_the_highest_filled_state_percent": {"Pu 5f": 78, "N 2p": 14, "Pu 6d": 6, "the rest": 2}, "shares_of_the_lowest_empty_state_percent": {"Pu 5f": 57, "Pu 6d": 33, "N 2p": 1, "the rest": 9}, "other_spins_edge_below_the_valence_band_top_eV": 0.9, "other_spins_edge_above_the_conduction_band_bottom_eV": 1.05, "top_and_bottom_have_opposite_spins": false}, "ground_state": {"method": "r²SCAN", "program": "our DFT code", "energy_above_hull_meV_per_atom": null, "magnetic_order": "ferromagnetic"}, "notes_on_the_results": {"notes": ["The remaining notes are on the crystal's structure and ground state.", "The ground state's moments on plutonium are the spins alone, without the orbital moments that spin–orbit coupling brings. The real moments on plutonium, and their order, may be quite different, or they may vanish.", "An order of the f orbitals shifts atoms by up to 0.01 Å, which is averaged out in the structure that is given.", "The f electrons can settle in several states here, and a plain start needn't reach the lowest. So after a first relaxation and search of the magnetic orders, our DFT code searched for it, on coarse settings and with no symmetry imposed. The r²SCAN structure and order were then found again, starting from that search's orbitals, which may have less symmetry than the structure that is given. A lower state may still exist, as in a larger cell. The crystal isn't compared with competing phases, since their orbitals weren't searched in that way. The ground state wasn't run with spin–orbit coupling, since such a run can't be started from chosen orbitals here."]}, "run_times": {"this_property": ["Our DFT code, r²SCAN single point with density of states (6 atoms, 567 k-points, 4,046-point k-mesh for the density of states, spin-polarised): 12 min on 4 vCPUs (Intel Xeon)."]}}